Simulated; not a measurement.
{"formula": "Na2CoCl6", "space_group": "P2_1/c", "property": "electric field gradients and quadrupole couplings", "method": {"name": "r²SCAN+U (U = 2.3 eV on Co)", "program": "dft", "known_error": "In our tests on 74 crystals, none a known magnet or with a U, 83 quadrupole couplings lay typically 10% from the measured ones, but small ones can be far off, and in four salts with nearly degenerate d orbitals Fe's Mössbauer splittings were mostly 1.6 to 3 times too large."}, "notes": ["The gradients are for atoms at rest. Vzz is the tensor's principal value of largest size. A coupling is the size of eQVzz/h, for the isotope's tabulated quadrupole moment Q (Stone, IAEA, INDC(NDS)-0833, 2021). A site's number counts its element's sites in the structure's order.", "The gradients are those of the magnetic state, whose order, uneven filling of the orbitals or slight distortion can give a site a gradient or an asymmetry that the structure's symmetry forbids. Where it makes a site's atoms differ, the largest is given. An NQR line leaves out the hyperfine field of that order, which would split it.", "The remaining notes are on the crystal's structure and ground state.", "In our tests on five chlorides and bromides, the gap in r²SCAN with a U was up to 1.5 eV too narrow.", "r²SCAN+U can choose the wrong magnetic order, or give one to a crystal that really has none."], "caution": "Some of these results are doubtful; see the notes after them.", "structure": {"cell": {"a": 6.418, "b": 6.775, "c": 11.143, "beta": 124.17}, "sites": [["Na", "4e", 0.2834, 0.0892, 0.7573], ["Co", "2a", 0, 0, 0], ["Cl", "4e", 0.1374, 0.0144, 0.236], ["Cl", "4e", 0.2189, 0.7172, 0.0447], ["Cl", "4e", 0.338, 0.182, 0.052]], "relaxed_in": "r²SCAN+U (U = 2.3 eV on Co)", "starting_structure": "a calculated one from the Alexandria database"}, "values": {"sites": {"Na": {"Vzz_1e21_V_per_m2": -0.33, "asymmetry": 0.88, "isotope": "23Na", "quadrupole_coupling_size_MHz": 0.83, "highest_NQR_line_MHz": 0.466}, "Co": {"Vzz_1e21_V_per_m2": 12.4, "asymmetry": 0.46, "isotope": "59Co", "quadrupole_coupling_size_MHz": 126, "highest_NQR_line_MHz": 26.4}, "Cl1": {"Vzz_1e21_V_per_m2": 23.8, "asymmetry": 0.11, "Vzz_axis": "towards a neighbouring Co", "isotope": "35Cl", "quadrupole_coupling_size_MHz": 47.0, "highest_NQR_line_MHz": 23.5}, "Cl2": {"Vzz_1e21_V_per_m2": 23.9, "asymmetry": 0.03, "Vzz_axis": "towards a neighbouring Co", "isotope": "35Cl", "quadrupole_coupling_size_MHz": 47.3, "highest_NQR_line_MHz": 23.6}, "Cl3": {"Vzz_1e21_V_per_m2": 23.0, "asymmetry": 0.08, "Vzz_axis": "towards a neighbouring Co", "isotope": "35Cl", "quadrupole_coupling_size_MHz": 45.5, "highest_NQR_line_MHz": 22.8}}}, "ground_state": {"method": "r²SCAN+U", "program": "dft", "energy_above_hull_meV_per_atom": 101, "magnetic_order": "ferromagnetic", "kind_of_order_is_decided_in_this_method": false}, "notes_on_the_results": {"notes": ["By Löwdin's projections, Cl1's p orbital along the axis of Vzz holds 1.56 electrons, and the two across it 1.95 each on average; Cl2's p orbital along the axis of Vzz holds 1.56 electrons, and the two across it 1.95 each on average; Cl3's p orbital along the axis of Vzz holds 1.57 electrons, and the two across it 1.95 each on average. These counts move charge from anions to cations, so they compare only between sites with like neighbours, and to about 0.03 electron. In our tests such counts followed large changes of a gradient, but not always those of about 10%.", "Where the asymmetry is near 1, Vzz's sign and axis say little.", "The remaining notes are on the crystal's structure and ground state.", "The magnetic order is undecided, since the lowest states are too close to rank with confidence.", "The gap depends on the order: in r²SCAN+U and on the same k-points, another state, with opposed spins and no net moment, has a gap that is 0.15 eV wider.", "The electrons with a U may settle in several states, and this is the lowest that a search found in this cell."]}, "run_times": {"this_property": ["r²SCAN+U single point with electric field gradients (18 atoms, 96 k-points, spin-polarised): 61 s on 16 vCPUs (Intel Xeon).", "r²SCAN+U single point (18 atoms, 96 k-points, spin-polarised): 63 s on 16 vCPUs (Intel Xeon).", "Together these used 33 vCPU-minutes."]}}